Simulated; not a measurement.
{"formula": "CsCrUS4", "space_group": "P-1", "property": "effective masses", "method": {"name": "r²SCAN+rVV10 without spin–orbit coupling or phonons, as the bare bands' conductivity masses, averaged over each edge's carriers at 300 K", "program": "The DFT code and BoltzTraP2 26.3.1"}, "notes": ["A carrier's mass is the harmonic mean over directions.", "The distance to the next band is the least at one k-point, among the states within 0.1 eV of the edge.", "A density-of-states mass is that of one band with both spins which would hold as many carriers.", "The moments are held in their order, which a real crystal may have lost at 300 K. Another order, even of nearly the same energy, can halve or double a heavy mass.", "Values are capped at 50 mₑ. A heavier mass is only rough, and the interpolation's noise can make it far too light.", "In reality an actinide's 5f bands are much changed by spin–orbit coupling and by correlation, which are left out, so the figures for any edge that is made of them are only a rough guide.", "Coordinates of k are in the reciprocal axes of the conventional cell.", "The remaining notes are on the crystal's structure and ground state.", "A partly filled 5f shell has several states in r²SCAN, and a calculation can end in one that is up to 0.1 eV per atom above the lowest, with another gap and another ranking of the magnetic orders. An order of the 5f electrons can distort a crystal far more here than it really does: in our tests it strained a cubic one by 3.5%.", "The ground state's moments on uranium are the spins alone, without the orbital moments that spin–orbit coupling brings. The real moments on uranium, and their order, may be quite different, or they may vanish.", "r²SCAN puts the filled 5f levels of uranium too high and the empty ones too low, so the real gap may be much wider than r²SCAN's.", "r²SCAN+rVV10 can choose the wrong magnetic order, or give one to a crystal that really has none."], "caution": "Some of these results are doubtful; see the notes after them.", "structure": {"cell": {"a": 6.596, "b": 6.659, "c": 9.334, "alpha": 70.88, "beta": 88.08, "gamma": 79.87}, "sites": [["Cs", "2i", 0.2443, 0.258, 0.4481], ["Cr", "2i", 0.2874, 0.7596, 0.8432], ["U", "2i", 0.2023, 0.2313, 0.9512], ["S", "2i", 0.0027, 0.0171, 0.8014], ["S", "2i", 0.2231, 0.5432, 0.0749], ["S", "2i", 0.2627, 0.5508, 0.7003], ["S", "2i", 0.4997, 0.001, 0.1826]], "relaxed_in": "r²SCAN+rVV10", "starting_structure": "a calculated one from the Alexandria database"}, "values": {"electron_mass_mₑ": 4.3, "electron_masses_by_direction_mₑ": {"at 9° from [1−10]": 2.3, "at 10° from [110]": 5.0, "at 3° from the normal to the ab plane": 15}, "electron_density_of_states_mass_mₑ": 3.8, "effective_density_of_conduction_states_at_300_K_per_cm3": 1.8e+20, "conduction_bottom_at": "near k = (0.16, 0.28, 0.54)", "distance_to_the_next_conduction_band_of_its_spin_eV": 0.02, "distance_to_the_conduction_bottom_of_the_other_spin_eV": 0.94, "hole_mass_mₑ": 5.9, "hole_masses_by_direction_mₑ": {"at 3° from [110]": 2.8, "at 3° from [1−10]": 6.8, "normal to the ab plane": "over 50"}, "hole_density_of_states_mass_mₑ": 7.2, "effective_density_of_valence_states_at_300_K_per_cm3": 4.8e+20, "valence_top_at": "zone-boundary point k = (0, 0.5, 0)", "distance_to_the_next_valence_band_of_its_spin_eV": 0.01, "distance_to_the_valence_top_of_the_other_spin_eV": 1.34}, "ground_state": {"method": "r²SCAN+rVV10", "program": "dft", "energy_above_hull_meV_per_atom": 107, "magnetic_order": "ferromagnetic", "kind_of_order_is_decided_in_this_method": false}, "notes_on_the_results": {"notes": ["Holes, whose edge lies at the zone-boundary point k = (0, 0.5, 0): 2.82 mₑ at 3° from [110], 6.79 at 3° from [1−10] and 90 normal to the ab plane, with a harmonic mean of 5.85. Their density-of-states mass, that of one band with both spins which would hold as many carriers as all their valleys do, is 7.17 mₑ. At the edge's own wavevector, the next band of its spin lies 0.17 eV lower. Among the states within 0.1 eV of the edge, that vertical distance falls to about 0.01 eV. The other spin's edge lies about 1.34 eV lower.", "HSE06 puts the conduction bottom at zone-boundary point k = (0.5, 0.5, 0.5), so the electrons' masses may differ from these.", "HSE06 puts the valence top near k = (−0.26, 0.12, 0.03), so the holes' masses may differ from these.", "The gap of these bands, 0.39 eV, is well under HSE06's, 1.60, so their edges may be other states than the real ones, or have other shapes.", "The real crystal may be a metal, without these band edges.", "A check of the slopes at some points suggests that the interpolation makes the holes about 8% too heavy.", "The remaining notes are on the crystal's structure and ground state.", "The crystal's relaxation began in space group P2_1/m with 14 atoms in the primitive cell, and didn't keep that symmetry.", "The magnetic order is undecided, since an order that lay near or below parallel spins in rougher runs has no final run on this structure."], "on_the_method": {"known_error": "We have no test on magnets or on bands as narrow as its electrons' and holes', whose masses depend strongly on the functional, and whose real carriers often hop as small polarons."}}, "run_times": {"this_property": ["r²SCAN+rVV10 single point with band energies, 6 runs (14 atoms, 120 k-points, spin-polarised): from 56 s (bands at 2 k-points) to 2.2 min (bands at 320 k-points) on 16 vCPUs (Intel Xeon), summing to 8.3 min.", "BoltzTraP2, band interpolation and Boltzmann transport (14 atoms, 10 bands, 615 irreducible k-points): 7 s on 4 vCPUs (AMD EPYC).", "Together these used 2.2 vCPU-hours."]}}